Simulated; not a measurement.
{"formula": "Ra3Pa2O7", "space_group": "I4/mmm", "property": "magnetic ground state among collinear orders", "method": {"name": "r²SCAN", "program": "dft", "known_error": "On compounds of Ce, Yb and the actinides in our tests, it told rightly whether a magnet has a net moment or is an antiferromagnet in 29 of 41, and gave moments to 30 of 43 that have no magnetic order."}, "notes": ["The moments are spins alone, and a site's is that within a sphere whose radius is about 0.4 of its atom's shortest bond.", "The values with spin–orbit coupling rest on a further run, with no atom moved and the spins started along c. All the others leave it out.", "Nearly all the compounds of Ra from which the hull is built are copies of like elements' compounds, so a missing competing phase is likelier than usual.", "Few compounds of Pa have been made, so a missing competing phase is likelier than usual.", "A partly filled 5f shell has several states in r²SCAN, and a calculation can end in one that is up to 0.1 eV per atom above the lowest, with another gap and another ranking of the magnetic orders.", "The moments on protactinium are the spins alone, without the orbital moment, which opposes the spin and is usually as large or larger. The real moments on protactinium, and their order, may be quite different, or they may vanish.", "r²SCAN can give a metal moments that are too large, or that the real one lacks, and can choose the wrong order."], "caution": "Some of these results are doubtful; see the notes after them.", "values": {"magnetic_order": "antiferromagnetic", "kind_of_order_is_decided_in_this_method": false, "net_moment_μB_per_formula_unit": 0.0, "site_moments_μB": {"Pa": [0.73, -0.73]}, "with_spin_orbit": {"sizes_of_spin_moments_μB": {"Pa": 0.67}}, "without_it_on_the_same_k_points": {"sizes_of_spin_moments_μB": {"Pa": 0.73}}, "list_of_orders": [{"order": "the ground state's order (spins opposed in all of the Pa–Pa pairs at 4.52 Å, all at 4.54 Å and half at 7.62 Å)", "energy_meV_per_magnetic_atom": -2.4}, {"order": "spins opposed in all of the Pa–Pa pairs at 4.52 Å, none at 4.54 Å and half at 7.62 Å", "energy_meV_per_magnetic_atom": -2.0}, {"order": "spins opposed in half of the Pa–Pa pairs at 4.52 Å, all at 4.54 Å and half at 7.62 Å", "energy_meV_per_magnetic_atom": -1.4}, {"order": "spins opposed in half of the Pa–Pa pairs at 4.52 Å, none at 4.54 Å and half at 7.62 Å", "energy_meV_per_magnetic_atom": -0.4}, {"order": "parallel spins", "energy_meV_per_magnetic_atom": 0}]}, "structure": {"cell": {"a": 4.524, "c": 22.924}, "sites": [["Ra", "2a", 0, 0, 0], ["Ra", "4e", 0, 0, 0.1874], ["Pa", "4e", 0, 0, 0.4009], ["O", "2b", 0, 0, 0.5], ["O", "4e", 0, 0, 0.3032], ["O", "8g", 0, 0.5, 0.0968]], "relaxed_in": "r²SCAN", "starting_structure": "a guess, made by putting other elements into a structure that a learned potential had relaxed, and scaling its cell"}, "ground_state": {"method": "r²SCAN", "program": "dft", "energy_above_hull_meV_per_atom": 41}, "notes_on_the_results": {"notes": ["By their coarse meshes of k-points, the list's energies can be several meV off.", "The magnetic order is undecided, since the lowest states are too close to rank with confidence. One of them has a net moment of 1.9 μB per formula unit, and the values are for another. Spins are opposed in all of the Pa–Pa pairs at 4.52 Å and in all at 4.54 Å. The pairs that O bridges at over 140° are Pa–O–Pa at 4.52 Å (177°) and 4.54 Å (180°), all opposed.", "This is the lowest state found from 13 collinear starts. The list's distances and energies, per Pa, are from rougher runs with fewer k-points, on the structure relaxed from parallel spins. With the full k-points, and relaxed only where that promised a gain, this state lies 2.2 meV per Pa below parallel spins. Relaxing this order promised next to no gain, so its structure is the one to which the parallel start relaxed. The list leaves out further states, from −0.1 up.", "r²SCAN puts the filled 5f levels of protactinium too high and the empty ones too low, which can close a gap. Such salts are usually insulators, so the real crystal may well have a gap."]}}